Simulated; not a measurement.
{"series": "surface segregation, as the face changes (dopant: Sn; crystal: Si; cover: none)", "what_changes": "the face", "about": "These values are gathered from the members' own records, and the series may have further members that aren't given here. A pair of members is compared in the methods that have both. The methods disagree on it if two put it in opposite orders, each by more than any stated margin, and it's otherwise too close to tell if one is within that margin. Signs are counted likewise. A percentage is null where the mean size is within the margin. Agreement between methods doesn't show that they're right.", "quantities": [{"quantity": "the segregation energy from a deep layer to the lowest site in the outermost layer of the atoms that it replaces, with any cover left in place, in eV", "methods_and_checks": ["Plane-wave PAW DFT on slabs in the DFT code, with no zero-point terms. The structures were relaxed with r²SCAN+rVV10, and any other method is a single point on those. This sort of step missed our check against measurements. Against 6 measured segregation enthalpies on Si(001) and Ge(001), r²SCAN+rVV10 was off by 0.29 eV on average (53% of their mean size), and too low in 4. On the same structures the error was 0.30 eV (53%) in HSE06-D3(BJ), 0.26 eV (47%) in rev-vdW-DF2, 0.28 eV (51%) in RPBE. Of 9 differences over 0.3 eV between those cases, r²SCAN+rVV10 had the right sign in 8, and was off by 0.39 eV (72%) on average. The references are all one laboratory's, from growth that may not have reached equilibrium, and no compound was checked. RPBE has no dispersion term, so can put a state that dispersion binds, as it does a large adsorbed molecule, far too high. The methods' agreement is therefore also counted without it. "], "members": [{"member": "(001)-2×1", "r²SCAN+rVV10": -0.99, "HSE06-D3(BJ)": -0.91, "rev-vdW-DF2": -1.08, "RPBE": -1.1}, {"member": "(001)-2×1 in a cell of four dimers", "r²SCAN+rVV10": -0.98, "HSE06-D3(BJ)": -0.91, "rev-vdW-DF2": -1.07, "RPBE": -1.09}, {"member": "(111)-2×2 with adatoms", "r²SCAN+rVV10": -1.15, "HSE06-D3(BJ)": -1.08, "rev-vdW-DF2": -1.26, "RPBE": -1.29}], "agreement": {"margin": 0.03, "all methods but RPBE": {"on_each_member's_sign": {"agree": 3, "disagree": 0}, "on_each_pair's_order": {"agree": 2, "disagree": 0, "too_close_to_tell": 1}}, "all methods": {"on_each_member's_sign": {"agree": 3, "disagree": 0}, "on_each_pair's_order": {"agree": 2, "disagree": 0, "too_close_to_tell": 1}}, "HSE06-D3(BJ) against r²SCAN+rVV10": {"on_each_member's_sign": {"agree": 3, "disagree": 0}, "on_each_pair's_order": {"agree": 2, "disagree": 0, "too_close_to_tell": 1}, "mean_difference": 0.0733, "mean_absolute_difference_as_percent_of_the_mean_size": 7.1, "mean_absolute_difference_in_changes_between_members_as_percent_of_their_mean_size": 5.9}, "rev-vdW-DF2 against r²SCAN+rVV10": {"on_each_member's_sign": {"agree": 3, "disagree": 0}, "on_each_pair's_order": {"agree": 2, "disagree": 0, "too_close_to_tell": 1}, "mean_difference": -0.0967, "mean_absolute_difference_as_percent_of_the_mean_size": 9.3, "mean_absolute_difference_in_changes_between_members_as_percent_of_their_mean_size": 11.8}, "RPBE against r²SCAN+rVV10": {"on_each_member's_sign": {"agree": 3, "disagree": 0}, "on_each_pair's_order": {"agree": 2, "disagree": 0, "too_close_to_tell": 1}, "mean_difference": -0.12, "mean_absolute_difference_as_percent_of_the_mean_size": 11.5, "mean_absolute_difference_in_changes_between_members_as_percent_of_their_mean_size": 17.6}}}, {"quantity": "the segregation energy from a deep layer to the lowest site in the second outermost layer of the atoms that it replaces, with any cover left in place, in eV", "methods_and_checks": ["Plane-wave PAW DFT on slabs in the DFT code, with no zero-point terms. The structures were relaxed with r²SCAN+rVV10, and any other method is a single point on those. This sort of step missed our check against measurements. Against 6 measured segregation enthalpies on Si(001) and Ge(001), r²SCAN+rVV10 was off by 0.29 eV on average (53% of their mean size), and too low in 4. On the same structures the error was 0.30 eV (53%) in HSE06-D3(BJ), 0.26 eV (47%) in rev-vdW-DF2, 0.28 eV (51%) in RPBE. Of 9 differences over 0.3 eV between those cases, r²SCAN+rVV10 had the right sign in 8, and was off by 0.39 eV (72%) on average. The references are all one laboratory's, from growth that may not have reached equilibrium, and no compound was checked. RPBE has no dispersion term, so can put a state that dispersion binds, as it does a large adsorbed molecule, far too high. The methods' agreement is therefore also counted without it. "], "members": [{"member": "(001)-2×1", "r²SCAN+rVV10": -0.3, "HSE06-D3(BJ)": -0.26, "rev-vdW-DF2": -0.34, "RPBE": -0.34}, {"member": "(001)-2×1 in a cell of four dimers", "r²SCAN+rVV10": -0.29, "HSE06-D3(BJ)": -0.25, "rev-vdW-DF2": -0.34, "RPBE": -0.33}, {"member": "(111)-2×2 with adatoms", "r²SCAN+rVV10": -0.68, "HSE06-D3(BJ)": -0.6, "rev-vdW-DF2": -0.75, "RPBE": -0.77}], "agreement": {"margin": 0.03, "all methods but RPBE": {"on_each_member's_sign": {"agree": 3, "disagree": 0}, "on_each_pair's_order": {"agree": 2, "disagree": 0, "too_close_to_tell": 1}}, "all methods": {"on_each_member's_sign": {"agree": 3, "disagree": 0}, "on_each_pair's_order": {"agree": 2, "disagree": 0, "too_close_to_tell": 1}}, "HSE06-D3(BJ) against r²SCAN+rVV10": {"on_each_member's_sign": {"agree": 3, "disagree": 0}, "on_each_pair's_order": {"agree": 2, "disagree": 0, "too_close_to_tell": 1}, "mean_difference": 0.0533, "mean_absolute_difference_as_percent_of_the_mean_size": 12.6, "mean_absolute_difference_in_changes_between_members_as_percent_of_their_mean_size": 10.3}, "rev-vdW-DF2 against r²SCAN+rVV10": {"on_each_member's_sign": {"agree": 3, "disagree": 0}, "on_each_pair's_order": {"agree": 2, "disagree": 0, "too_close_to_tell": 1}, "mean_difference": -0.0533, "mean_absolute_difference_as_percent_of_the_mean_size": 12.6, "mean_absolute_difference_in_changes_between_members_as_percent_of_their_mean_size": 7.7}, "RPBE against r²SCAN+rVV10": {"on_each_member's_sign": {"agree": 3, "disagree": 0}, "on_each_pair's_order": {"agree": 2, "disagree": 0, "too_close_to_tell": 1}, "mean_difference": -0.0567, "mean_absolute_difference_as_percent_of_the_mean_size": 13.4, "mean_absolute_difference_in_changes_between_members_as_percent_of_their_mean_size": 12.8}}}]}